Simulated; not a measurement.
{"reaction": "[Co(H₂O)₆]³⁺ + C₂H₂N₃⁻ ⇌ [Co(C₂H₃N₃)(OH)(H₂O)₄]²⁺ + H₂O", "what": "Binding of C₂H₂N₃⁻, to give Co(III) with 1 × 1,2,4-triazole, at a net charge of +2", "ligand": {"name": "1,2,4-triazole", "as_a_neutral_molecule": "C₂H₃N₃", "SMILES_without_its_movable_protons,_and_with_its_donors_numbered": "c1[n:3]c[n-:1][n:2]1"}, "about": "An equilibrium in water at 25 °C and infinite dilution, of the sort that decides what wet etches, cleans and polishes dissolve and keep in solution. A complex here has one central atom, and is given in its lowest form found, with whatever number of bound waters that has. Ions and ligands are crossed to fill series, so many of these species would really precipitate, polymerise or react further, or form too slowly to be seen, and none of that is considered.", "series": ["Binding of C₂H₂N₃⁻, to give M(III) with 1 × 1,2,4-triazole, at a net charge of +2", "Binding of L, with a charge of −1, to give Co(III) with 1 × L, at a net charge of +2", "Binding of C₂H₂N₃⁻, to give Co(III) with n × 1,2,4-triazole, at a net charge of +3 − n"], "method": {"solvent": "There are two models of the water, both inside a continuum. The fuller one gives each solute 12 explicit outer waters, beyond any that are bound to its centre. The other has no outer waters. The continuum has no hydrogen bonds, and hydrates small or highly charged ions too weakly, so without outer waters a reaction that neutralises charge is often too favourable by many powers of ten.", "structures": "The learned potential OrbMol-v2, with a cheap continuum and corrections from DFT, searched the number of bound waters, the donors, the protons' places, the shape and the conformation. The lowest forms were then relaxed in B3LYP-D4 by PySCF, in C-PCM water with SMD's radii, with def2-SVP on H to F, def2-TZVP on heavier atoms (less the main groups' f functions), and diffuse functions on N, chalcogens and halogens. They were ranked by their free energy in ωB97M-V, the main method, less 8 kJ/mol for each bound water, which is our estimate of its gain from outer waters. The lowest was given outer waters, as were any close second and any likely form with one or two more bound waters, which may last only among outer ones. The lowest of those was then taken, by that method and the potential's vibrations, or by DFT's own where those were in doubt. It's used in every method. The model with no outer waters uses the form from which that cluster was begun, which needn't be its own lowest. Except under its clusters, a species is described below as it is with no outer waters.", "outer_waters": "The learned potential searched about 250 arrangements of the outer waters on that form, and B3LYP-D4 relaxed the whole of the likeliest cluster in which the solute keeps its protons and ligands. Its vibrations are from one-sided differences of DFT's forces, less the potential's estimate of their anharmonic error. A solute X has the chemical potential of X(H₂O)₁₂, less that of (H₂O)₁₂ at a twelfth of the liquid's concentration. One minimum so stands for the liquid's many arrangements. Bound waters may come off as it relaxes, which leaves more than 12 outer ones, and those further ones are subtracted at water's own chemical potential. The solute's conformation isn't searched again among the waters, so it may keep an inner hydrogen bond that they would really open. A free ligand, or an ion with only water's ligands, usually has the mean of two or three independent searches. Any CCSD(T) value with outer waters is ωB97M-V's, plus what CCSD(T) changes in the reaction without them, in which each proton is for this counted as H₃O⁺ less H₂O. There is none if a species has another form among the waters.", "free_energies": "All methods share the terms for nuclear motion: a rigid rotor with B3LYP-D4's unscaled harmonic vibrations, from differences of its forces, with Grimme's free-rotor entropy for modes under about 100 cm⁻¹. Small imaginary wavenumbers, which waters' nearly free turns often give, count as real. The terms include the spin's multiplicity and the symmetry number, which for a complex and its clusters is that of its donors on the nearest ideal polyhedron, halved if it's chiral and its ligand isn't. A linear complex has the whole molecule's, if that is larger. Other forms, conformers and orbital degeneracy aren't counted. Solutes are at 1 mol/L, and water is the pure liquid.", "stand_ins": "So it searched again, with a closed-shell element standing in for the centre, for the forms of [Co(C₂H₃N₃)(OH)(H₂O)₄]²⁺. DFT relaxed both results with the real element, and the second was taken if it was clearly lower or a new form.", "energies": "Final energies are single points by PySCF, in the def2-TZVPD basis with density fitting, in SMD's continuum of water at 25 °C, with SMD18's radii for Br and I and at least 2 Å for each metal. Elements past Kr have def2's scalar-relativistic core potentials, and there is no other relativity, no spin–orbit coupling and no counterpoise correction. The second continuum is C-PCM, with 1.2 times the van der Waals radii (1.32 Å for H, and at least 2.4 Å for metals) and no surface tensions. The values in a vacuum are on the same structures. There most ions with two or more negative charges don't bind their last electrons, which only the basis holds in. CCSD(T) is a composite estimate of its basis limit in a vacuum, with ωB97M-V's solvation energy added: Hartree–Fock in quadruple zeta, MP2's correlation extrapolated from triple and quadruple zeta (both by PySCF), and Psi4's DLPNO-CCSD(T) less its local MP2 in triple zeta, with its normal cut-offs, but for a tight one on pairs and looser ones on triples. The bases are jun-cc-pV(n+d)Z for H, B to F and Al to Cl, cc-pwCVnZ for the d block, and aug-cc-pwCVnZ less its highest diffuse shell for the heavier p block, with core potentials from Cu on. The d block's outer cores and the heavier p block's d shells are correlated, and other cores are frozen. On 14 small reactions of ours, the local approximation was 0.014 eV (0.6% of their mean size) from canonical CCSD(T) on average, and at most 0.04 eV (3%), and bound every complex a little too weakly.", "water": "With outer waters, a water molecule's chemical potential is the step from (H₂O)₁₂ to (H₂O)₁₃, by the means of about 16 searches of each. Without them, it's that of one molecule in the continuum, at 55.34 mol/L.", "properties": "Charges, spins and Wiberg's bond orders are of ωB97M-V's orbitals in SMD, in intrinsic atomic orbitals that are built on the free atoms' Hartree–Fock orbitals. The frontier levels are that calculation's too, where the lowest empty one is often a diffuse state, and the dipole is about the centre of mass.", "tests": "Of 464 species that were searched again with twice the starts, 13 came out over 14 kJ/mol lower with outer waters, which is 2.5 powers of ten in a constant, and 13 as much higher. The largest fall was 25 kJ/mol. Of 925 searches of outer waters on ions that had several, 1 ended over 25 kJ/mol above their middle one, or the lower of two. Such a stray is left out, but wouldn't be noticed in a complex with a ligand, which nearly always has only one. In 189 reactions with no outer waters, ωB97M-V/def2-QZVPPD was 2.9 kJ/mol from the main method on average (4.2% of their free energies' mean size). In 189 reactions with no outer waters, ωB97M-V by Psi4 was 0.9 kJ/mol from the main method on average (1.3% of their free energies' mean size).", "runs": "The runs below include those on rival forms, whose warnings needn't apply to the forms that are used."}, "results": [{"model": "with 12 outer waters", "equation": "[Co(H₂O)₆]³⁺ + C₂H₂N₃⁻ ⇌ [Co(C₂H₃N₃)(OH)(H₂O)₄]²⁺ + H₂O", "known_error": "Against 553 binding constants that were measured, or follow from measured constants, ωB97M-V's values with 12 outer waters were 2.5 powers of ten off on average (50% of their mean size), with a mean error of +1.8. The other methods' average misses were: PBE0-D3(BJ) 3.3, r²SCAN-D4 2.9, CCSD(T) 2.5 (on 131). Between like-charged cases that differ only in the ion or the ligand, the 2741 changes were off by 67% of their measured mean size, and 92% of the 1754 of a power of ten or more had the right sign. Within one oxidation state, the 2708 changes were off by 67% of their measured mean size, and 92% of the 1736 of a power of ten or more had the right sign. The check of ωB97M-V, whose marks were 2 powers of ten, 50% and 85%, was missed. For the 270 with a ligand that we class, like this one, as binding by one donor, the mean error was +0.3, with a standard deviation of 1.9. For the 51 with this case's charges, the mean error was +0.3, with a standard deviation of 2.1. For the 2 with this ion, the mean error was +4.0. Too few have this ligand to give an error for those.", "scatter": "Independent searches of one solute's outer waters scatter by about 6 kJ/mol, which here is a standard deviation of about 1.3 in the value.", "log₁₀ K of binding": {"ωB97M-V": 12.3, "PBE0-D3(BJ)": 13.7, "r²SCAN-D4": 13.6, "CCSD(T)": 14.9}, "agreement": "The 4 methods agree in sign, and span 2.6, or 21% of ωB97M-V's value. They share the structures and the model of the water, whose errors aren't in that spread."}, {"model": "with no outer waters", "equation": "[Co(H₂O)₆]³⁺ + C₂H₂N₃⁻ ⇌ [Co(C₂H₃N₃)(OH)(H₂O)₄]²⁺ + H₂O", "known_error": "Against 553 binding constants that were measured, or follow from measured constants, ωB97M-V's values with no outer waters were 9.3 powers of ten off on average (185% of their mean size), with a mean error of +9.3. The other methods' average misses were: PBE0-D3(BJ) 10.0, r²SCAN-D4 10.1, LC-ωPBE-D3(BJ) 10.4, CCSD(T) 9.1 (on 188). Between like-charged cases that differ only in the ion or the ligand, the 2741 changes were off by 121% of their measured mean size, and 93% of the 1754 of a power of ten or more had the right sign. Within one oxidation state, the 2708 changes were off by 120% of their measured mean size, and 93% of the 1736 of a power of ten or more had the right sign. The check of ωB97M-V, whose marks were 2 powers of ten, 50% and 85%, was missed. For the 270 with a ligand that we class, like this one, as binding by one donor, the mean error was +6.9, with a standard deviation of 5.1. For the 51 with this case's charges, the mean error was +10.5, with a standard deviation of 5.4. For the 2 with this ion, the mean error was +27.5. Too few have this ligand to give an error for those.", "log₁₀ K of binding": {"ωB97M-V": 26.4, "PBE0-D3(BJ)": 28.2, "r²SCAN-D4": 28.5, "LC-ωPBE-D3(BJ)": 29.9, "CCSD(T)": 29.1}, "agreement": "The 5 methods agree in sign, and span 3.5, or 13% of ωB97M-V's value. They share the structures and the model of the water, whose errors aren't in that spread.", "in_another_continuum": {"ωB97M-V in C-PCM": 38.8}}], "free_energy's_parts_kJ_per_mol": {"ωB97M-V energy in a vacuum": -1602.0, "ωB97M-V SMD solvation": 1444.4, "B3LYP-D4 nuclear motion, with spin and symmetry": 6.7, "total with no outer waters": -150.9, "ωB97M-V change to the model with outer waters": 80.9, "total with 12 outer waters": -70.0}, "species": [{"species": "[Co(H₂O)₆]³⁺", "spin": "singlet", "spins_tried": ["singlet", "quintet"], "coordination_number": 6, "shape": "octahedral", "bonds_to_the_centre": [{"donor": "H₂O", "B3LYP-D4_lengths_Å": [1.91, 1.91, 1.911, 1.911, 1.911, 1.911], "ωB97M-V_bond_orders": [0.37, 0.37, 0.37, 0.37, 0.37, 0.36]}], "ωB97M-V_charges_e": {"Co": 1.54, "H₂O, on average": 0.24}, "most_positive_proton": {"on": "O", "ωB97M-V_charge_e": 0.46, "B3LYP-D4_bond_length_Å": 0.976}, "ωB97M-V_levels_eV": {"highest filled": -13.419, "lowest empty": -1.628}, "ωB97M-V_dipole_D": 0.04, "ωB97M-V_SMD_solvation_energy_kJ_per_mol": -2060.3, "CCSD_T1_diagnostic": 0.0243, "B3LYP-D4_zero_point_energy_kJ_per_mol": 414.8, "B3LYP-D4_symmetric_stretch_of_the_bonds_to_the_centre_cm⁻¹": 479, "symmetry_number": 24, "searched": {"relaxations by the learned potential": 660, "constitutions ranked by DFT": 13, "forms that DFT began to relax": 17}, "other_forms": [{"form": "[Co(H₂O)₆]³⁺", "spin": "quintet", "shape": "octahedral", "donors": {"H₂O": 6}, "free_energy_above_it_with_no_outer_waters_kJ_per_mol": {"ωB97M-V": 48.0, "PBE0-D3(BJ)": 7.3, "r²SCAN-D4": 40.2, "LC-ωPBE-D3(BJ)": 44.9}}], "its_clusters_with_outer_waters": [{"hydrogen_bonds_given_to_the_outer_waters": 12, "hydrogen_bonds_taken_from_them": 1, "ωB97M-V_charge_on_them_e": 1.0, "B3LYP-D4_bonds_to_the_centre_Å": {"H₂O": [1.903, 1.908, 1.917, 1.922, 1.932, 1.935]}, "ωB97M-V_chemical_potential_less_that_with_no_outer_waters_kJ_per_mol": -106.9}, {"hydrogen_bonds_given_to_the_outer_waters": 12, "hydrogen_bonds_taken_from_them": 2, "ωB97M-V_charge_on_them_e": 1.0, "B3LYP-D4_bonds_to_the_centre_Å": {"H₂O": [1.906, 1.911, 1.916, 1.928, 1.935, 1.939]}, "ωB97M-V_chemical_potential_less_that_with_no_outer_waters_kJ_per_mol": -105.2}, {"hydrogen_bonds_given_to_the_outer_waters": 12, "hydrogen_bonds_taken_from_them": 0, "ωB97M-V_charge_on_them_e": 1.06, "B3LYP-D4_bonds_to_the_centre_Å": {"H₂O": [1.906, 1.91, 1.916, 1.918, 1.925, 1.927]}, "ωB97M-V_chemical_potential_less_that_with_no_outer_waters_kJ_per_mol": -120.7}]}, {"species": "C₂H₂N₃⁻", "spin": "singlet", "ωB97M-V_most_negative_donor's_charge_e": -0.59, "ωB97M-V_levels_eV": {"highest filled": -8.718, "lowest empty": 1.542}, "ωB97M-V_dipole_D": 2.23, "ωB97M-V_SMD_solvation_energy_kJ_per_mol": -270.0, "CCSD_T1_diagnostic": 0.0133, "B3LYP-D4_zero_point_energy_kJ_per_mol": 122.0, "symmetry_number": 2, "searched": {"relaxations by the learned potential": 132, "constitutions ranked by DFT": 1, "forms that DFT began to relax": 1}, "its_clusters_with_outer_waters": [{"hydrogen_bonds_given_to_the_outer_waters": 0, "hydrogen_bonds_taken_from_them": 5, "ωB97M-V_charge_on_them_e": -0.41, "ωB97M-V_chemical_potential_less_that_with_no_outer_waters_kJ_per_mol": -3.3}, {"hydrogen_bonds_given_to_the_outer_waters": 0, "hydrogen_bonds_taken_from_them": 5, "ωB97M-V_charge_on_them_e": -0.39, "ωB97M-V_chemical_potential_less_that_with_no_outer_waters_kJ_per_mol": -5.6}, {"hydrogen_bonds_given_to_the_outer_waters": 0, "hydrogen_bonds_taken_from_them": 5, "ωB97M-V_charge_on_them_e": -0.4, "ωB97M-V_chemical_potential_less_that_with_no_outer_waters_kJ_per_mol": -9.1}]}, {"species": "[Co(C₂H₃N₃)(OH)(H₂O)₄]²⁺", "spin": "singlet", "spins_tried": ["singlet", "quintet"], "coordination_number": 6, "shape": "octahedral", "opposite_each_other": ["H₂O and H₂O", "H₂O and OH", "H₂O and ring N (like atom 1) of C₂H₃N₃"], "bonds_to_the_centre": [{"donor": "ring N (like atom 1) of C₂H₃N₃", "B3LYP-D4_lengths_Å": [1.905], "ωB97M-V_bond_orders": [0.44]}, {"donor": "OH", "B3LYP-D4_lengths_Å": [1.837], "ωB97M-V_bond_orders": [0.61]}, {"donor": "H₂O", "B3LYP-D4_lengths_Å": [1.923, 1.935, 1.956, 1.988], "ωB97M-V_bond_orders": [0.36, 0.33, 0.28, 0.24]}], "ωB97M-V_charges_e": {"Co": 1.45, "C₂H₃N₃": 0.36, "H₂O, on average": 0.18, "OH": -0.53}, "the_ligands'_movable_protons_are_on": {"ring N (like atom 3)": 1}, "most_positive_proton": {"on": "O", "ωB97M-V_charge_e": 0.451, "B3LYP-D4_bond_length_Å": 0.975}, "ωB97M-V_levels_eV": {"highest filled": -10.66, "lowest empty": -0.471}, "ωB97M-V_dipole_D": 5.46, "ωB97M-V_SMD_solvation_energy_kJ_per_mol": -855.1, "CCSD_T1_diagnostic": 0.0272, "B3LYP-D4_zero_point_energy_kJ_per_mol": 473.9, "symmetry_number": 1, "searched": {"relaxations by the learned potential": 528, "constitutions ranked by DFT": 55, "forms that DFT began to relax": 27}, "other_forms": [{"form": "[Co(C₂H₃N₃)(OH)(H₂O)₄]²⁺", "spin": "quintet", "shape": "octahedral", "donors": {"ring N (like atom 1) of C₂H₃N₃": 1, "H₂O": 4, "OH": 1}, "the_ligands'_movable_protons_are_on": {"ring N (like atom 3)": 1}, "free_energy_above_it_with_no_outer_waters_kJ_per_mol": {"ωB97M-V": 26.1, "PBE0-D3(BJ)": -9.8, "r²SCAN-D4": 22.3, "LC-ωPBE-D3(BJ)": 25.2}}], "B3LYP-D4_harmonic_wavenumbers_cm⁻¹": "52 68 82 139 146 172 185 198 202 207 230 233 245 259 283 310 328 387 403 430 448 499 598 603 625 632 672 701 704 746 751 773 799 886 912 930 972 988 1002 1091 1128 1177 1238 1359 1453 1554 1575 1578 1589 1590 1596 3291 3306 3368 3567 3686 3707 3721 3730 3760 3783 3787 3791", "B3LYP-D4_atoms_Å": "Co 0.000 0.000 0.000; C -0.031 3.322 -2.133; N -0.704 2.559 -3.036; C -0.828 1.330 -2.496; N -0.249 1.358 -1.312; N 0.253 2.602 -1.076; H 0.224 4.369 -2.282; H -1.317 0.479 -2.963; O -0.885 -1.287 -1.143; O 0.929 1.274 1.100; O -1.611 0.342 0.814; O 1.739 -0.547 -0.791; O 0.264 -1.395 1.346; H 2.448 0.106 -0.656; H 0.442 1.421 1.932; H -0.353 -1.259 2.088; H -1.830 -1.285 -0.900; H -1.053 2.856 -3.949; H -1.890 1.250 0.620; H 1.157 -1.404 1.734; H 1.706 -0.702 -1.752; H 0.897 2.133 0.604; H -0.572 -2.196 -0.984", "its_clusters_with_outer_waters": [{"hydrogen_bonds_given_to_the_outer_waters": 8, "hydrogen_bonds_taken_from_them": 2, "ωB97M-V_charge_on_them_e": 0.48, "B3LYP-D4_bonds_to_the_centre_Å": {"ring N (like atom 1) of C₂H₃N₃": [1.915], "OH": [1.882], "H₂O": [1.924, 1.932, 1.943, 1.952]}, "ωB97M-V_chemical_potential_less_that_with_no_outer_waters_kJ_per_mol": -45.0}], "the_first_cluster's_B3LYP-D4_atoms_Å": "Co 0.000 0.000 0.000; C -0.762 3.627 -1.408; N -1.089 2.955 -2.543; C -0.900 1.647 -2.276; N -0.477 1.542 -1.031; N -0.387 2.781 -0.476; H -0.809 4.709 -1.302; H -1.068 0.828 -2.969; O -0.530 -1.156 -1.469; O 0.631 1.180 1.382; O -1.738 -0.083 0.716; O 1.784 0.045 -0.789; O 0.527 -1.562 1.008; H 2.540 0.285 -0.179; H 0.323 0.991 2.319; H -0.223 -2.118 1.354; H -1.277 -1.753 -1.196; H -1.422 3.368 -3.448; H -2.231 0.705 0.445; H 1.091 -1.389 1.816; H 1.990 -0.851 -1.156; H 0.325 2.083 1.135; H 0.226 -1.729 -1.756; O 3.893 -1.619 -3.578; H 3.638 -0.982 -4.262; H 4.424 -1.100 -2.922; O 1.823 -1.368 3.317; H 1.486 -2.242 3.636; H 1.252 -0.681 3.728; O -0.010 0.594 3.881; H -0.081 1.308 4.532; H -0.899 0.155 3.828; O 0.672 -3.789 3.904; H -0.034 -3.754 3.223; H 1.210 -4.561 3.673; O 4.409 -0.807 2.754; H 4.827 -0.339 3.493; H 3.492 -1.021 3.061; O -2.618 -2.362 -0.304; H -3.489 -2.367 -0.730; H -2.519 -1.470 0.134; O -2.221 -0.748 3.209; H -2.097 -0.423 2.265; H -3.125 -0.514 3.466; O 5.373 -0.343 -1.660; H 5.956 0.360 -1.982; H 4.906 0.045 -0.883; O -1.395 -3.127 2.112; H -1.817 -2.405 2.633; H -1.954 -3.209 1.314; O 1.837 -2.352 -2.021; H 2.564 -2.157 -2.675; H 2.119 -3.134 -1.522; O 3.988 0.646 0.539; H 4.174 0.155 1.387; H 4.097 1.587 0.744; O -1.955 4.115 -4.885; H -2.831 3.817 -5.179; H -1.373 3.952 -5.644"}], "run_times": ["a search by a learned potential (OrbMol-v2, with a cheap continuum), with single points by B3LYP-D4 in C-PCM water in PySCF, 5 runs (3 to 22 atoms): 18 to 264 s each on 8 vCPUs (AMD EPYC, Intel Xeon).", "relaxation of the likeliest forms by B3LYP-D4 in C-PCM water, in PySCF, 7 runs (19 to 23 atoms): 253 to 1,758 s each on 8 vCPUs (AMD EPYC, Intel Xeon).", "a search by a learned potential (OrbMol-v2, with a cheap continuum), with single points and forces by B3LYP-D4 in C-PCM water in PySCF, 4 runs (19 to 23 atoms): 164 to 1,883 s each on 8 vCPUs (AMD EPYC, Intel Xeon).", "relaxation of the likeliest forms by B3LYP-D4 in C-PCM water, in PySCF, 2 runs (3 to 7 atoms): 17 to 32 s each on 4 vCPUs (AMD EPYC).", "vibrations by B3LYP-D4 in C-PCM water, in PySCF, 2 runs (3 to 7 atoms): 5 to 80 s each on 4 vCPUs (AMD EPYC).", "def2-TZVPD single points in PySCF, in four functionals in SMD water, and in ωB97M-V also in C-PCM and a vacuum, 19 runs (3 to 23 atoms): 11 to 1,685 s each on 4 vCPUs (AMD EPYC, Intel Xeon).", "vibrations by B3LYP-D4 in C-PCM water, in PySCF, 4 runs (19 to 23 atoms): 277 to 769 s each on 16 vCPUs (AMD EPYC).", "a search of outer waters by a learned potential (OrbMol-v2, with a cheap continuum), 7 runs (43 to 59 atoms): 676 to 1,279 s each on 32 vCPUs (AMD EPYC, Intel Xeon).", "relaxation with outer waters by B3LYP-D4 in C-PCM water, in PySCF, 7 runs (43 to 59 atoms): 467 to 1,268 s each on 16 vCPUs (AMD EPYC, Intel Xeon).", "vibrations with outer waters by B3LYP-D4 in C-PCM water, in PySCF, 12 runs (43 to 59 atoms): 1,155 to 2,564 s each on 32 vCPUs (AMD EPYC, Intel Xeon).", "def2-TZVPD single points in PySCF, in three functionals in SMD water, 6 runs (43 to 55 atoms): 516 to 1,646 s each on 16 vCPUs (AMD EPYC).", "a search by a learned potential (OrbMol-v2, with a cheap continuum and a closed-shell stand-in for the centre), with single points and forces by B3LYP-D4 in C-PCM water in PySCF (23 atoms): 1,457 s on 8 vCPUs (Intel Xeon).", "def2-TZVPD single points in PySCF, in three functionals in SMD water (59 atoms): 1,416 s on 32 vCPUs (Intel Xeon)."]}